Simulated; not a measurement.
{"formula": "Mg4Au5Al", "space_group": "P4/mmm", "property": "Bader charges", "method": {"name": "r²SCAN, with Bader's analysis of the density", "program": "our DFT code", "known_error": "In our tests on over 100 crystals, our DFT code's and VASP's mean charges of an element differed by 0.01 e in the median, and by about 0.3 e at most, in perchlorates, where our DFT code's match a calculation with all the electrons."}, "notes": ["Sites are numbered by element in the order of the structure's list, and are given only where an element's atoms differ by 0.05 e or more.", "A Bader charge is not an oxidation state: in a salt it's usually smaller, and in an alloy it also counts how the atoms share the space.", "Our own script averages the atoms' charges, and gives any maximum of the density on a bond between two like atoms of a non-metal or metalloid to those atoms.", "Electrons between the atoms, as in an electride, count as an atom's unless the density has a maximum there.", "The values leave out spin–orbit coupling."], "structure": {"cell": {"a": 3.227, "c": 16.519}, "sites": [["Mg", "2g", 0, 0, 0.1012], ["Mg", "2g", 0, 0, 0.3035], ["Au", "1c", 0.5, 0.5, 0], ["Au", "2h", 0.5, 0.5, 0.2024], ["Au", "2h", 0.5, 0.5, 0.4088], ["Al", "1b", 0, 0, 0.5]], "relaxed_in": "r²SCAN", "starting_structure": "a calculated one from the Alexandria database"}, "values": {"mean_charges_e": {"Mg": 1.62, "Au": -1.66, "Al": 1.82}, "charges_of_unlike_sites_e": {"Au1": -1.62, "Au2": -1.63, "Au3": -1.71}, "mean_basin_volumes_Å3": {"Mg": 5.7, "Au": 28.4, "Al": 7.2}}, "ground_state": {"method": "r²SCAN", "program": "our DFT code", "energy_above_hull_meV_per_atom": 25, "magnetic_order": "none"}, "run_times": {"this_property": ["Our DFT code, r²SCAN single point with Bader charges (10 atoms, 484 k-points): 22 s on 4 vCPUs (AMD EPYC)."]}}